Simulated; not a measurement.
{"formula": "C10H18CuN2O8", "space_group": "P2_1/c", "property": "Bader charges", "method": {"name": "r²SCAN+rVV10, with Bader's analysis of the density", "program": "our DFT code", "known_error": "In our tests on over 100 crystals, our DFT code's and VASP's mean charges of an element differed by 0.01 e in the median, and by about 0.3 e at most, in perchlorates, where our DFT code's match a calculation with all the electrons."}, "notes": ["Sites are numbered by element in the order of the structure's list, and are given only where an element's atoms differ by 0.05 e or more.", "A Bader charge is not an oxidation state: in a salt it's usually smaller, and in an alloy it also counts how the atoms share the space.", "Our own script averages the atoms' charges, and gives any maximum of the density on a bond between two like atoms of a non-metal or metalloid to those atoms.", "The remaining notes are on the crystal's structure and ground state.", "r²SCAN binds monovalent Cu in oxides too weakly against divalent Cu and the metal, by about 0.1 eV for each Cu atom in our test against measurement. So it makes Cu₂O unstable against CuO and Cu, though the real one is stable.", "Without a U, the gap in r²SCAN+rVV10 of a compound with moments on an open d shell can be several times too narrow.", "r²SCAN+rVV10 can choose the wrong magnetic order, or give one to a crystal that really has none."], "structure": {"cell": {"a": 8.417, "b": 7.676, "c": 11.965, "beta": 118.22}, "sites": [["N", "4e", 0.4537, 0.2289, 0.9425], ["H", "4e", 0.077, 0.0053, 0.2283], ["H", "4e", 0.0766, 0.6896, 0.6892], ["H", "4e", 0.2163, 0.103, 0.8362], ["H", "4e", 0.2865, 0.7093, 0.4026], ["H", "4e", 0.366, 0.2057, 0.7482], ["H", "4e", 0.3689, 0.5764, 0.9454], ["H", "4e", 0.3981, 0.6713, 0.6526], ["H", "4e", 0.4578, 0.7129, 0.8679], ["H", "4e", 0.4925, 0.6145, 0.179], ["Cu", "2a", 0, 0, 0], ["C", "4e", 0.0011, 0.5493, 0.0812], ["C", "4e", 0.0138, 0.6251, 0.9729], ["C", "4e", 0.3088, 0.1455, 0.9335], ["C", "4e", 0.4069, 0.7097, 0.936], ["C", "4e", 0.4848, 0.2484, 0.8339], ["O", "4e", 0.0046, 0.6086, 0.1796], ["O", "4e", 0.031, 0.7269, 0.4364], ["O", "4e", 0.117, 0.5711, 0.6802], ["O", "4e", 0.2781, 0.1169, 0.0232]], "relaxed_in": "r²SCAN+rVV10", "starting_structure": "a measured one from the Crystallography Open Database"}, "values": {"mean_charges_e": {"N": -1.31, "H": 0.19, "Cu": 1.3, "C": 0.78, "O": -1.24}, "charges_of_unlike_sites_e": {"H1": 0.64, "H2": 0.64, "H3": 0.07, "H4": 0.07, "H5": 0.05, "H6": 0.03, "H7": 0.07, "H8": 0.07, "H9": 0.04, "C1": 0.88, "C2": 0.86, "C3": 1.52, "C4": 0.33, "C5": 0.34}, "mean_basin_volumes_Å3": {"N": 11.5, "H": 5.3, "Cu": 9.5, "C": 8.2, "O": 15.9}}, "ground_state": {"method": "r²SCAN+rVV10", "program": "our DFT code", "energy_above_hull_meV_per_atom": 211, "magnetic_order": "antiferromagnetic"}, "notes_on_the_results": {"notes": ["The remaining notes are on the crystal's structure and ground state.", "Its volume ends 5% smaller than in the measured structure from which it began. The calculation leaves out thermal and zero-point expansion.", "The spins lie 7.1 Å or more apart and hardly couple, so they would be paramagnetic at all but the lowest temperatures."]}, "run_times": {"this_property": ["Our DFT code, r²SCAN+rVV10 single point with Bader charges (78 atoms, 60 k-points, spin-polarised): 2.9 min on 16 vCPUs (AMD EPYC)."]}}